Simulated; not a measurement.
{"formula": "CaMgO2", "space_group": "Pmmn", "property": "Bader charges", "method": {"name": "r²SCAN, with Bader's analysis of the density", "program": "our DFT code", "known_error": "In our tests on over 100 crystals, our DFT code's and VASP's mean charges of an element differed by 0.01 e in the median, and by about 0.3 e at most, in perchlorates, where our DFT code's match a calculation with all the electrons."}, "notes": ["Sites are numbered by element in the order of the structure's list, and are given only where an element's atoms differ by 0.05 e or more.", "A Bader charge is not an oxidation state: in a salt it's usually smaller, and in an alloy it also counts how the atoms share the space.", "Our own script averages the atoms' charges, and gives any maximum of the density on a bond between two like atoms of a non-metal or metalloid to those atoms.", "The remaining notes are on the crystal's structure and ground state.", "The gap in r²SCAN is typically 20 to 30% too narrow, by our tests."], "values": {"mean_charges_e": {"Ca": 1.5, "Mg": 1.74, "O": -1.62}, "charges_of_unlike_sites_e": {"O1": -1.59, "O2": -1.66}, "mean_basin_volumes_Å3": {"Ca": 10.9, "Mg": 4.9, "O": 15.2}}, "structure": {"origin_choice": 2, "cell": {"a": 3.148, "b": 4.598, "c": 6.398}, "sites": [["Ca", "2a", 0.25, 0.25, 0.1347], ["Mg", "2a", 0.25, 0.25, 0.6162], ["O", "2b", 0.25, 0.75, 0.147], ["O", "2b", 0.25, 0.75, 0.6022]], "relaxed_in": "r²SCAN", "starting_structure": "a calculated one from the Open Quantum Materials Database"}, "ground_state": {"method": "r²SCAN", "program": "our DFT code", "energy_above_hull_meV_per_atom": 95, "magnetic_order": "none"}, "run_times": {"this_property": ["Our DFT code, r²SCAN single point with Bader charges (8 atoms, 400 k-points): 6 s on 4 vCPUs (AMD EPYC)."]}}